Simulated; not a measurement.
{"formula": "Ag3Sn2Si3P6", "space_group": "I-43m", "property": "band gap", "method": {"name": "HSE06, without phonons or spin–orbit coupling, but for the values that name the coupling", "program": "dft", "known_error": "In our tests on 80 compounds of Cu or Ag, HSE06 missed the measured gap by 0.35 eV on average, and was usually too narrow."}, "notes": ["HSE06's band edges were sought on its k-mesh, at points where the ground state's bands lie at or near their edges, and where its own levels pointed to a narrower gap. So a place that symmetry doesn't fix is usually taken from those bands, and is only rough.", "The change that spin–orbit coupling makes to the gap is from HSE06 made self-consistent with it.", "Coordinates of k are in the reciprocal axes of the conventional cell."], "values": {"band_gap_eV": 0.51, "gap_type": "indirect", "valence_top_at": "near k = (0.71, 0.24, 0.24)", "conduction_bottom_at": "near k = (0.71, 0, 0)", "least_direct_gap_eV": 0.55, "least_direct_gap_at": "near k = (0.67, 0, 0)", "band_gap_with_spin_orbit_eV": 0.5, "least_direct_gap_with_spin_orbit_eV": 0.54}, "structure": {"cell": {"a": 10.407}, "sites": [["Ag", "12e", 0.1966, 0, 0], ["Sn", "8c", 0.2053, 0.2053, 0.2053], ["Si", "12d", 0.25, 0.5, 0], ["P", "24g", 0.1257, 0.1257, 0.6266]], "relaxed_in": "r²SCAN", "starting_structure": "a measured one from the Crystallography Open Database"}, "ground_state": {"method": "r²SCAN", "program": "dft", "energy_above_hull_meV_per_atom": 0, "band_gap_eV": 0.36, "band_gap_with_spin_orbit_eV": 0.35, "magnetic_order": "none"}, "notes_on_the_results": {"notes": ["At their nearest, the two edges' k-points lie 0.20 Å⁻¹ apart."]}, "run_times": {"this_property": ["HSE06 single point with band energies, 2 runs (28 atoms): 46 s (2×2×2 k-mesh, bands at 3 k-points) and 96 s (3×3×3 k-mesh, bands at 2 k-points) on 16 vCPUs (AMD EPYC).", "HSE06+SOC single point with band energies (28 atoms, 2×2×2 k-mesh, bands at 3 k-points): 4.5 min on 32 vCPUs (AMD EPYC).", "Together these used 3.0 vCPU-hours."]}}